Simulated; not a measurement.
{"formula": "Ba12SrCa3Ru8O36", "space_group": "P-3m1", "property": "band gap and magnetic moments under pressure", "method": {"name": "r²SCAN, from cells of slightly less and more volume with the shape and atoms relaxed, at 0 K", "program": "dft", "known_error": "In our tests of r²SCAN on nine mostly stiff crystals without moments, the gap's dE/d ln V was on average 1.0 eV from the measured one and its dE/dP 7 meV per GPa, though a soft crystal's error per GPa can be many times that, and those tests say nothing of a magnet's slopes."}, "notes": ["The remaining notes are on the crystal's structure and ground state.", "r²SCAN can choose the wrong magnetic order, or give one to a crystal that really has none."], "caution": "Some of these results are doubtful; see the notes after them.", "structure": {"cell": {"a": 5.91, "c": 29.645}, "sites": [["Ba", "2c", 0, 0, 0.1307], ["Ba", "2c", 0, 0, 0.377], ["Ba", "2d", "1/3", "2/3", 0.0614], ["Ba", "2d", "1/3", "2/3", 0.2078], ["Ba", "2d", "1/3", "2/3", 0.5469], ["Ba", "2d", "1/3", "2/3", 0.6992], ["Sr", "1a", 0, 0, 0], ["Ca", "1b", 0, 0, 0.5], ["Ca", "2c", 0, 0, 0.2539], ["Ru", "2d", "1/3", "2/3", 0.332], ["Ru", "2d", "1/3", "2/3", 0.422], ["Ru", "2d", "1/3", "2/3", 0.824], ["Ru", "2d", "1/3", "2/3", 0.9147], ["O", "6i", 0.178, 0.822, 0.2981], ["O", "6i", 0.178, 0.822, 0.4559], ["O", "6i", 0.1782, 0.8218, 0.79], ["O", "6i", 0.1771, 0.8229, 0.9473], ["O", "6i", 0.4845, 0.5155, 0.377], ["O", "6i", 0.4853, 0.5147, 0.8688]], "relaxed_in": "r²SCAN", "starting_structure": "a calculated one from the Materials Project"}, "values": {"gap_slope_with_pressure_meV_per_GPa": null, "gap_slope_with_log_volume_eV": null, "least_direct_gap_slope_with_log_volume_eV": null, "log_moment_slope_with_log_volume": 0.52, "hydrostatic_bulk_modulus_GPa": 95.9}, "ground_state": {"method": "r²SCAN", "program": "dft", "energy_above_hull_meV_per_atom": 0, "band_gap_eV": 1.38, "magnetic_order": "antiferromagnetic"}, "notes_on_the_results": {"notes": ["With 2% less and more volume (steps of 0.02 in ln V), and the shape and atoms relaxed, in the same magnetic order, the pressure changes by +1.99 and −1.85 GPa, which is a bulk modulus of 95.9 GPa. Each 1% of volume changes a by 0.28% and c by 0.44%.", "The r²SCAN gap changes by −10 meV when squeezed and by +1 meV when stretched. Those make no single slope. The squeezed side alone gives a dE/d ln V of 0.52 eV and the stretched side 0.04, and neither counts as a result.", "The least direct gap is given no slope, since the cell folds the bands of a smaller one.", "The integral of the spin density's size, which is 0.38 μB per atom, changes by −1.21% when squeezed and by +0.87% when stretched, so d ln m/d ln V is 0.52.", "Its elastic constants didn't settle whether the structure is mechanically stable, and these results are for it with its symmetry kept.", "The remaining notes are on the crystal's structure and ground state.", "Without a U, the gap in r²SCAN of a compound with moments on an open d shell can be several times too narrow.", "The ground state leaves out spin–orbit coupling, which is strong on Ru, and can change or remove the moments, and with them the order and any gap."]}, "run_times": {"this_property": ["r²SCAN relaxation in a fixed cell, 5 runs (60 atoms, 98 k-points, spin-polarised): from 2.7 min (2 steps) to 9.1 min (6 steps) on 16 vCPUs, summing to 28 min.", "r²SCAN single point with band energies, 3 runs (60 atoms, 98 k-points, bands at 19 k-points, spin-polarised): 3.2 to 3.9 min each on 16 vCPUs (Intel Xeon), summing to 11 min.", "Together these used 10 vCPU-hours."]}}